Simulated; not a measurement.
{"formula": "Eu3S4", "space_group": "R3c", "property": "relaxed structure and ground state", "method": {"name": "B3LYP", "program": "dft", "in_general": "The crystal is relaxed with density functional theory in a plane-wave PAW code, using B3LYP, a hybrid functional that was fitted to molecules, with a fifth of exact exchange, with spin. DFT starts from a learned potential's guess (PET-MAD or PET-OMat) where that lies near the starting structure, and from the starting structure too where the guess goes far. A few collinear magnetic orders are tried wherever a moment survives, and the relaxation keeps the starting symmetry unless such an order lowers it. All this is at 0 K, for perfectly ordered crystals, without zero-point energy, spin–orbit coupling, a Hubbard U or long-range dispersion forces. Here r²SCAN relaxes each crystal first and searches its magnetic orders. B3LYP then relaxes it again on a coarser k-mesh, and its energy is corrected to the usual mesh by the change that r²SCAN shows between the two. In HSE06, where we tested it, that leaves an error of about 2 meV per atom in an insulator, and up to 20 in a metal. Where both functionals give a crystal no moments and a gap of over 0.15 eV, and r²SCAN shows that the coarser mesh displaces its structure, that is corrected in the same way."}, "notes": ["Eu's 4f electrons are in the valence. Functionals often place such levels poorly, and we haven't tested B3LYP on them."], "caution": "Some of these results are doubtful; see the notes after them.", "values": {"volume_Å3_per_atom": 24.95, "density_g_per_cm3": 5.55, "formation_energy_eV_per_atom": -1.992, "band_gap_eV": 0.0, "magnetic_order": "ferromagnetic", "net_spin_moment_μB_per_formula_unit": 19.0, "largest_atomic_spin_moment_μB": 6.42}, "structure": {"cell": {"a": 12.906, "c": 7.264}, "sites": [["Eu", "18b", 0.0006, 0.1895, 0], ["S", "6a", 0, 0, 0.2507], ["S", "18b", 0.1097, 0.3341, 0.3328]], "relaxed_in": "B3LYP", "starting_structure": "a measured one from the Crystallography Open Database", "before_relaxation": {"space_group": "I-43d", "cell": {"a": 8.527}, "sites": [["Eu", "12a", 0.375, 0, 0.25], ["S", "16c", 0.0721, 0.0721, 0.0721]]}}, "measured": ["The calculation began from the structure of COD 1525042 (Palazzi and Jaulmes, Materials Research Bulletin 13, 1153, 1978)."], "notes_on_the_results": {"notes": ["Relaxed Eu₃S₄: space group R3c, which is within 0.1 Å of space group R-3c, 14 atoms in the primitive cell, 24.95 Å³ per atom, 5.55 g/cm³", "The crystal began in space group I-43d with 14 atoms in the primitive cell, and lost some of that symmetry.", "Neighbours: Eu has 7 S at 2.81 to 3.27 Å. S1 has 6 Eu (3 at 3.04 and 3 at 3.05 Å). S2 has 5 Eu (2 at 2.81, 2 at 2.95 and 1 at 3.27 Å).", "Formation energy: −1.992 eV per atom, from distorted bcc Eu (space group Cmme, antiferromagnetic in the lowest state that our search found in B3LYP) and orthorhombic S₈ (space group Fddd).", "Magnetism: ferromagnetic, with a net moment of 19.00 μB per formula unit (μ₀M = 1.268 T). The pairs that S bridges at over 140° are Eu–S–Eu at 5.82 Å (161°) and 6.09 Å (180°). The moments within atomic spheres, whose radii are about 0.4 of each atom's shortest bond and so grow with it, are Eu 6.42, S2 −0.15, S1 −0.09 μB. This order is the lowest that a search in r²SCAN found from 13 collinear starts. r²SCAN ranked the orders without a gap, which changes the couplings, so an order that wasn't tried in B3LYP may lie lower. B3LYP didn't give both parallel and opposed spins in states that can be compared, so no energy between orders is given. In r²SCAN itself, the best order with opposed spins lies 25 meV per Eu above parallel spins.", "The d or f electrons can settle in several states. Started from orbitals that a U had ordered, they end 90 meV per atom lower than from the usual start, before B3LYP moves any atom, and that state is given. The U itself isn't in the result.", "B3LYP began from r²SCAN's result, and ran on a coarser k-mesh. r²SCAN makes this crystal a metal, unlike B3LYP, so it can't correct the energy for that mesh, which may leave it off by a few meV per atom.", "r²SCAN had relaxed the crystal to 22.53 Å³ per atom.", "Band gap (B3LYP): none, or under 0.05 eV. The band edges aren't followed once the gap has closed, so how far the bands overlap or have crossed is unknown."]}, "run_times": {"this_calculation": ["r²SCAN single point, 9 runs (14 atoms, spin-polarised): from 20 s (3×3×3 k-mesh) to 87 s (256 k-points) on 4 vCPUs (AMD EPYC), summing to 8.0 min.", "r²SCAN single point (14 atoms, 7×7×7 k-mesh, spin-polarised): 22 s on 16 vCPUs (AMD EPYC).", "r²SCAN relaxation (14 atoms, 5×5×5 k-mesh, spin-polarised, 4 steps): 39 s on 16 vCPUs (AMD EPYC).", "r²SCAN single point, 7 runs (spin-polarised): from 9 s (14 atoms, 5×5×5 k-mesh, light settings) to 4.8 min (28 atoms, 128 k-points) on 16 vCPUs (AMD EPYC), summing to 8.8 min.", "r²SCAN single point, 7 runs (14 atoms, 32 k-points, spin-polarised): from 13 s to 26 s (both of those: light settings) on 4 vCPUs (AMD EPYC), summing to 2.4 min.", "r²SCAN relaxation (28 atoms, 128 k-points, spin-polarised, 5 steps): 4.4 min on 16 vCPUs (AMD EPYC).", "r²SCAN+U single point, 22 runs (14 atoms, spin-polarised): from 26 s to 27 min (both of those: 3×3×3 k-mesh) on 4 vCPUs (AMD EPYC), summing to 1.8 h.", "r²SCAN+U single point, 3 runs (spin-polarised): from 98 s (14 atoms, 5×5×5 k-mesh, light settings) to 5.1 min (28 atoms, 54 k-points, light settings) on 16 vCPUs (AMD EPYC), summing to 11 min.", "r²SCAN+U single point, 2 runs (28 atoms, spin-polarised): 28 min (64 k-points, light settings) and 36 min (128 k-points) on 32 vCPUs.", "r²SCAN+U search for the lowest filling of the orbitals, 2 runs (14 atoms, 2×2×2 k-mesh, spin-polarised, light settings): 55 s to 11 min each on 4 vCPUs (AMD EPYC).", "r²SCAN+U single point, with its SCF unconverged (14 atoms, 3×3×3 k-mesh, spin-polarised): 4.0 min on 4 vCPUs (AMD EPYC).", "r²SCAN+U single point, with its SCF unconverged, 4 runs (28 atoms, spin-polarised): from 8.1 min to 3.7 h (both of those: 54 k-points, light settings) on 16 vCPUs (AMD EPYC), summing to 4.5 h.", "B3LYP single point, 2 runs (14 atoms, 32 k-points, spin-polarised): 1.9 to 7.5 min each on 16 vCPUs (AMD EPYC).", "B3LYP single point (14 atoms, 54 k-points, spin-polarised): 4.1 min on 32 vCPUs (AMD EPYC).", "PBEsol+U single point, 3 runs (spin-polarised): from 6 s (14 atoms, 2×2×2 k-mesh) to 6.1 min (28 atoms, 4 k-points) on 4 vCPUs (AMD EPYC), summing to 6.3 min.", "PBEsol+U search for the lowest filling of the orbitals, 3 runs (spin-polarised, light settings): from 55 s (14 atoms, 2×2×2 k-mesh) to 7.7 min (28 atoms, 4 k-points) on 4 vCPUs (AMD EPYC), summing to 12 min.", "PBEsol+U single point, 3 runs (spin-polarised): from 6 s (14 atoms, 2×2×2 k-mesh) to 16 s (28 atoms, 4 k-points) on 4 vCPUs (AMD EPYC), summing to 29 s.", "B3LYP single point (28 atoms, 16 k-points, spin-polarised): 7.3 min on 32 vCPUs (AMD EPYC).", "B3LYP single point (14 atoms, 54 k-points, spin-polarised): 72 s on 16 vCPUs (AMD EPYC).", "B3LYP single point, with its SCF unconverged, 2 runs (28 atoms, 16 k-points, spin-polarised): 5.8 to 10 min each on 32 vCPUs.", "B3LYP relaxation (28 atoms, 16 k-points, spin-polarised, 6 steps): 11 min on 32 vCPUs (AMD EPYC).", "B3LYP relaxation, 2 runs (14 atoms, 32 k-points, spin-polarised): 7.0 min (2 steps) and 45 min (12 steps) on 16 vCPUs (AMD EPYC).", "r²SCAN single point with band energies, 2 runs (14 atoms, 256 k-points, spin-polarised): 17 s (bands at 9 k-points) and 30 s (bands at 80 k-points) on 16 vCPUs (AMD EPYC).", "B3LYP single point with band energies (14 atoms, 54 k-points, bands at 3 k-points, spin-polarised): 2.2 min on 16 vCPUs (AMD EPYC).", "B3LYP single point with band energies (14 atoms, 54 k-points, bands at 3 k-points, spin-polarised): 4.3 min on 32 vCPUs (AMD EPYC).", "Together these used 164 vCPU-hours."]}}